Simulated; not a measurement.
{"formula": "TeSe2", "space_group": "P1", "property": "refractive index and optical absorption", "method": {"name": "r²SCAN+rVV10 by independent particles, moved to HSE06's gap, without excitons, local fields, phonons or spin–orbit coupling", "program": "dft", "known_error": "In our tests on 54 crystals with direct gaps over 1.2 eV, it missed the refractive index measured below the gap by 3% on average, while Abbe numbers were about a quarter too high, and absorption near the edge was often only half the measured."}, "notes": ["Local fields would lower the index and the absorption most for light polarised perpendicular to its chains. If p, d or f levels of Te form a band edge, spin–orbit coupling mixes them, which can shrink the spread between polarisations.", "The onsets share the error of HSE06's gap. In our tests on 150 semiconductors to which it gave 1 to 4 eV, HSE06 missed the measured gap by 0.3 eV on average, and was up to about 1 eV too narrow in ionic ones.", "Coordinates of k are in the reciprocal axes of the conventional cell.", "The remaining notes are on the crystal's structure and ground state.", "Without spin–orbit coupling, a narrow gap in r²SCAN+rVV10 of a compound of Sb, Te, Hg or Tl can be too wide as well as too narrow."], "caution": "Some of these results are doubtful; see the notes after them.", "values": {"refractive_index_at_long_wavelengths": 3.87, "electronic_permittivity": 15.0, "refractive_index_at_589_nm": 4.58, "refractive_index_at_589_nm_by_polarisation": {"nearly perpendicular to the ab plane": 3.95, "at 17° from a": 4.31, "at 16° from b": 5.37}, "birefringence_at_long_wavelengths": 0.67, "birefringence_at_589_nm": 1.415, "abbe_number": null, "onset_of_direct_absorption_at_1_per_μm_eV": 1.15, "onset_above_band_gap_eV": 0.12, "onset_of_direct_absorption_at_10_per_μm_eV": 1.39, "direct_absorption_at_589_nm_per_μm": 16, "efficiency_of_an_ideal_solar_cell_0.5_μm_thick_by_direct_absorption_percent": 28.7}, "structure": {"cell": {"a": 4.347, "b": 5.297, "c": 7.586, "alpha": 90.43, "beta": 90.72, "gamma": 90.34}, "sites": [["Te", "1a", 0, 0, 0], ["Te", "1a", 0.4134, 0.6482, 0.1375], ["Se", "1a", 0.3912, 0.3296, 0.8771], ["Se", "1a", 0.5907, 0.9794, 0.5094], ["Se", "1a", 0.9226, 0.6515, 0.6199], ["Se", "1a", 0.9254, 0.3112, 0.4011]], "relaxed_in": "r²SCAN+rVV10", "starting_structure": "a calculated one from the Alexandria database"}, "ground_state": {"method": "r²SCAN+rVV10", "program": "dft", "energy_above_hull_meV_per_atom": 21, "magnetic_order": "none"}, "notes_on_the_results": {"notes": ["Every transition is moved up by 0.42 eV, which makes the least direct gap 1.14 eV, as in HSE06. The band gap in HSE06 is 1.03 eV, and without phonons nothing is absorbed between the two.", "The transition across r²SCAN+rVV10's least direct gap, at a point near k = (0.3, 0.49, 0.01), is allowed: its Kane energy 2|p|²/m is 1.53 eV, as a mean over polarisations.", "Some polarisation reaches 1 per μm at 1.14 eV, and at 1.24 eV all of them do, a spread of 0.10 eV. The first polarisation lies at 17° from c and the last at 30° from b, 72° apart.", "Up to 8 eV, the mean ε₂, smoothed by 0.1 eV, has a peak of 29 at 3.1 eV.", "Light of 589 nm lies above the direct gap, so the index there is the real part of a complex one, which we haven't tested and which can change fast with the wavelength. The mean index rises by 0.5247 from 656 to 486 nm, for an Abbe number of 6.8, which doesn't count, since the crystal absorbs at or near those wavelengths.", "Sunlight (AM1.5G) offers 46.5 mA/cm² above the band gap of 1.03 eV, of which a film 500 nm thick on a mirror, with no reflection at its front, absorbs 42.2 by direct transitions. With only the radiative loss of a perfect absorber with that gap, a film's efficiency would be 28.7%.", "Spin–orbit coupling, which is left out, narrows the least direct gap by 0.14 eV, and may move the onsets by as much.", "The remaining notes are on the crystal's structure and ground state.", "The crystal lies 21 meV per atom above another structure of this formula, one from the Materials Project in space group C2."]}, "run_times": {"this_property": ["HSE06 single point with band energies (6 atoms, 90 k-points, bands at 9 k-points): 30 s on 16 vCPUs (AMD EPYC).", "r²SCAN+rVV10 single point with independent-particle optics (6 atoms, 180 k-points, 90-point k-mesh for the optics, 80 bands, k·p interpolation between the k-points): 59 s on 4 vCPUs (AMD EPYC).", "r²SCAN+rVV10 single point with independent-particle optics (6 atoms, 180 k-points, 1 k-point for the optics, 11 empty bands): 52 s on 4 vCPUs (AMD EPYC).", "Together these used 15 vCPU-minutes."]}}